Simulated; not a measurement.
{"formula": "V5WRu4", "space_group": "P4/mmm", "property": "magnetocrystalline anisotropy and orbital moments", "method": {"name": "r²SCAN with spin–orbit coupling, in the projected form, by second variation, summed by tetrahedra", "program": "dft", "known_error": "On 20 ferromagnetic metals in our tests, given their measured structures and orders, it had the measured easy direction for 16 and the anisotropy constant within a factor of two for 10, but another order can reverse its sign. r²SCAN has no unique form for spins that can tilt. On 60 random magnets with small cells, in the DFT code but with smearing, older PAW data and coarser k-meshes, the spin–orbit part in its multicollinear form, which we trust less, differed from the projected form's by a median of 21%, and had the other sign for 6. In the projected form, second variation came within 10% of self-consistent runs for 56 of the 58 of those that had both."}, "notes": ["With so heavy an element, second variation can be a third off a self-consistent result.", "The anisotropy is for 0 K, and includes the dipolar energy. We haven't tested the orbital moments against measurements.", "An element's sites are numbered as they come in the structure.", "The remaining notes are on the crystal's structure and ground state.", "r²SCAN can give a metal moments that are too large, or that the real one lacks, and can choose the wrong order."], "caution": "Some of these results are doubtful; see the notes after them.", "values": {"anisotropy_constant_MJ_per_m3": 0.025, "anisotropy_energy_meV_per_magnetic_atom": 0.0072, "easy_axis": "c", "direction_is_clear_of_the_k_point_error": false, "spin_magnetisation_T": 0.2, "orbital_moments_μB": {"spins along c": {"V1": -0.007, "V2": -0.001, "V3": -0.007, "W": -0.005, "Ru1": 0.015, "Ru2": 0.012}, "spins along a": {"V1": -0.002, "V2": -0.002, "V3": -0.007, "W": -0.005, "Ru1": 0.013, "Ru2": 0.014}}}, "structure": {"cell": {"a": 3.007, "c": 15.057}, "sites": [["V", "1a", 0, 0, 0], ["V", "2g", 0, 0, 0.1986], ["V", "2g", 0, 0, 0.3991], ["W", "1d", 0.5, 0.5, 0.5], ["Ru", "2h", 0.5, 0.5, 0.0986], ["Ru", "2h", 0.5, 0.5, 0.2976]], "relaxed_in": "r²SCAN", "starting_structure": "a calculated one from the Alexandria database"}, "ground_state": {"method": "r²SCAN", "program": "dft", "energy_above_hull_meV_per_atom": 26, "magnetic_order": "ferromagnetic"}, "notes_on_the_results": {"notes": ["Spin–orbit coupling is added to the collinear state by second variation. In r²SCAN the spin moments within atomic spheres are V1 0.84, V2 0.83, V3 0.20, W −0.13, Ru1 −0.18, Ru2 −0.18 μB.", "The easy axis comes out as c. Spins at right angles to it, along a, cost 0.0072 meV per magnetic atom more, so K = 0.025 MJ/m³, to within about 0.041 from the k-points and how they are summed. K is too near its error, so which direction is easier isn't settled.", "In meV per magnetic atom, the energy along a less that along c is made of −0.0139 from spin–orbit coupling in second variation with smearing, +0.0235 from removing the smearing and −0.0024 from the dipolar fields between the atoms (without a sample's shape). Half the change in each element's spin–orbit energy is V −0.0061, W +0.0170, Ru −0.0202. That splits what two elements cause together equally between them, and would add up to the first part if second order were exact. Here the shares add up to −0.0092, which is far from it, so they are at best a rough guide to which element causes the anisotropy.", "Orbital moments are means over a site's atoms, projected on orthogonalised (Löwdin) atomic orbitals, in second variation, and positive where parallel to the atom's spin.", "The anisotropy field 2|K|/M would be 0.328 T and the hardness 0.92, but no field, magnetic hardness or energy product is given as a value, since K's sign isn't settled.", "The dipolar part is summed over the spin density of the run without spin–orbit coupling. It leaves out each atom's field on itself, taking an atom to be all the points that lie nearest to it. With touching spheres as the atoms, it would be −0.0025 meV per magnetic atom, in place of −0.0024.", "In its projected form, r²SCAN sees the spin density only along the direction that is being tested, so a tilt of the spins away from that direction has no exchange field.", "The finest k-mesh has 7,776 points. The directions' energies are summed on it by tetrahedra, which have no smearing but converge more slowly with the k-mesh. The density, the spin and orbital moments and the elements' shares have a Gaussian smearing of 0.1 eV. The PAW data and the cutoff, of 495 eV, are the defaults of the DFT code."]}, "run_times": {"this_property": ["r²SCAN single point (10 atoms, 288 k-points, spin-polarised): 15 s on 4 vCPUs (Intel Xeon).", "NumPy and SciPy, dipolar sum over the spin density: 3 s on 4 vCPUs (Intel Xeon).", "r²SCAN single point with force-theorem magnetic anisotropy, continued from the converged state, 2 runs (10 atoms, 288 k-points, spin-polarised): 2.3 min (2,304-point k-mesh for the non-self-consistent bands) and 4.5 min (7,776-point k-mesh for the non-self-consistent bands) on 4 vCPUs (Intel Xeon).", "Together these used 28 vCPU-minutes."]}}